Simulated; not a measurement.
{"formula": "YbFe2O4", "space_group": "C2/m", "property": "band gap", "method": {"name": "HSE06, without phonons or spin–orbit coupling", "program": "dft", "known_error": "In our tests HSE06 left no gap in two magnets that are measured to have one of about 1 eV or more."}, "notes": ["The calculation keeps the crystal's symmetry, so it could miss a gap that needs orbitals or charges to order, or atoms to pair.", "The remaining notes are on the crystal's structure and ground state.", "A real form can lie above another if it is made at high pressure or temperature. DFT can also misrank two forms, as r²SCAN puts rutile above anatase, and hcp Co above bcc.", "r²SCAN binds trivalent Yb too weakly, by about 0.6 eV for each Yb atom beyond its usual error, and divalent YbCl₂ by 0.4, in our tests against measurement. It also puts Yb's filled 4f levels too high, which narrows the gap of a compound of divalent Yb or closes it.", "r²SCAN+U can choose the wrong magnetic order, or give one to a crystal that really has none.", "With a U, an order of the d orbitals can distort a crystal far more than it really does."], "caution": "The crystal's structure or ground state is in some doubt; see the notes after the results.", "values": {"band_gap_eV": 0.0, "sizes_of_the_largest_moments_within_atomic_spheres_μB": {"Fe": 3.67, "Yb": 0.98, "O": 0.18}}, "measured": ["Measured on YbFe2O4 (R-3m): optical gap 0.1 eV (approximate, linear extrapolation of absorption edge, epitaxial film on YSZ, optical absorption)."], "structure": {"cell": {"a": 5.996, "b": 3.456, "c": 8.594, "beta": 103.11}, "sites": [["Yb", "2a", 0, 0, 0], ["Fe", "4i", 0.2155, 0, 0.6432], ["O", "4i", 0.1293, 0, 0.3876], ["O", "4i", 0.2924, 0, 0.8727]], "relaxed_in": "r²SCAN+U (U = 2.5 eV on Fe)", "starting_structure": "a measured one from the Crystallography Open Database"}, "ground_state": {"method": "r²SCAN+U", "program": "dft", "energy_above_hull_meV_per_atom": 29, "band_gap_eV": 0.0, "magnetic_order": "ferrimagnetic", "kind_of_order_is_decided_in_this_method": false}, "notes_on_the_results": {"notes": ["Neither spin has a gap at the Fermi level in HSE06.", "The remaining notes are on the crystal's structure and ground state.", "The crystal's structure is within 0.1 Å of space group R-3m.", "The crystal's relaxation began in space group R-3m with 7 atoms in the primitive cell, and didn't keep that symmetry.", "Three compounds that might be among its lowest competing phases, Yb₃Fe₂O₇ (structure by analogy, space group Cmc2_1, with 24 atoms in its primitive cell), Yb₂Fe₂O₅ (structure by analogy, space group Pnma, with 36 atoms in its primitive cell) and Yb₄Fe₉O₁₇ (structure by analogy, space group C2, with 30 atoms in its primitive cell), went uncalculated, so the energy above the hull may be too low.", "Another structure of this formula, one from the Materials Project in space group P2/m, lies 10 meV per atom below the crystal.", "The lowest calculated mixture of competing phases rests on the fitted energy of Fe, with which that metal's compounds are usually off by 0.1 eV for each of its atoms, and seldom by over 0.3. Alloys and other metal-rich compounds of Fe are left out in r²SCAN+U, and one of them might lower the mixture.", "The magnetic order is undecided, since the lowest states are too close to rank with confidence.", "The crystal comes out as a metal with its U, which suits insulators: a U favours moments, and an order of charges or orbitals that would open a gap can be missed."]}, "run_times": {"this_property": ["HSE06 single point with band energies, 2 runs (14 atoms, 135 k-points, bands at 9 k-points, spin-polarised): 23 to 49 min each on 16 vCPUs (AMD EPYC).", "PBEsol+U single point, 2 runs (14 atoms, 25 k-points, spin-polarised): 99 s to 2.0 min each on 4 vCPUs (AMD EPYC).", "PBEsol+U search for the lowest filling of the orbitals (14 atoms, 25 k-points, spin-polarised, light settings): 51 s on 4 vCPUs (AMD EPYC).", "Together these used 19 vCPU-hours."]}}